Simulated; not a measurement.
{"formula": "LiTi2O4", "space_group": "Fd-3m", "property": "the optical frequencies, with the atoms that move in each", "method": {"name": "lattice dynamics at Γ, starting from the crystal as relaxed in MS2", "program": "VASP 6.6.1", "run_in": "MS2", "as_run": ["VASP calculated the vibrations at Γ from displacements in MS2, for the relaxed crystal, in its magnetic order."], "in_general": "The harmonic frequencies at the zone centre of the primitive cell are calculated in the ground state's own method and magnetic order, for a metal or an insulator. They leave out the longitudinal shift, anharmonicity and the rest of the zone, so they can't show that a crystal is stable. Against 15 or more crystals' measurements, r²SCAN's and HSE06's highest frequency was typically 2 or 3% off, more if soft. Our DFT code gives the force constants, or VASP the forces on displaced atoms, from which our own scripts take them. The scripts impose the crystal's symmetry and the acoustic sum rule, and find the modes.", "caveats": ["The ground state's runs didn't search the filling of the open d or f shell, so a state of lower energy, perhaps with a gap, may have been missed."]}, "notes": ["VASP calculated the vibrations at Γ from displacements in MS2, for the relaxed crystal, in its magnetic order."], "structure": {"origin_choice": 2, "cell": {"a": 8.37}, "sites": [["Li", "8a", 0.125, 0.125, 0.125], ["Ti", "16d", 0.5, 0.5, 0.5], ["O", "32e", 0.2621, 0.2621, 0.2621]], "relaxed_in": "MS2", "starting_structure": "a measured one from the Crystallography Open Database"}, "values": {"lowest_optical_vibration_at_Γ_in_cm⁻¹": 122, "highest_vibration_at_Γ_without_the_longitudinal_shift_in_cm⁻¹": 638}, "notes_on_the_results": {"notes": ["Optical vibrations at Γ in cm⁻¹, each with the element that has the largest share of its kinetic energy: 122 (×3, 89% Ti), 206 (×2, 100% Ti), 282 (×3, 62% Ti), 363 (×3, 85% Li), 376 (×2, 100% O), 379 (×3, 89% O), 386 (×3, 57% Li), 404 (×3, 100% O), 419 (×3, 65% O), 468 (×3, 86% O), 471 (×2, 100% O), 499 (79% Ti), 501 (×3, 99% O), 572 (×3, 58% O), 600 (79% O), 638 (100% O).", "Each element's frequency in cm⁻¹, if one of its atoms moved in every primitive cell, all in step, with the other atoms held, as a root mean square over sites and directions: Li 371, Ti 315 and O 446. The root mean square of all the frequencies at Γ, with the three acoustic ones as zero, is 402 cm⁻¹."]}, "run_times": {"this_calculation": ["VASP, MS2 forces in one displaced cell for Γ phonons, 6 runs (14 atoms, 9×9×9 k-mesh, spin-polarised): 19 to 37 min each on 16 vCPUs (AMD EPYC), summing to 3.0 h."]}}